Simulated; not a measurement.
{"formula": "Ta5Ge1.5Ga1.5", "space_group": "I4/mcm", "property": "random alloy", "of": {"alloy": "Ta5(Ge1-xGax)3", "x": 0.5}, "method": {"name": "r²SCAN on a special quasirandom cell of 64 atoms, at 0 K and without the entropy of mixing", "program": "The DFT code, and icet 4.0 for the arrangement", "known_error": "We have no test on such alloys, and in our tests on eight alloys of two metals, the mixing energy missed the measured or fitted one by 17 meV per atom on average, and by 48 in Cu–Au."}, "notes": ["Neither end member was found to have moments, and the cell was calculated without spin.", "The distances are means over each shared site's 10 nearest atoms.", "Ge is spread evenly over 2 kinds of site, though real atoms may prefer one.", "The formation energy is relative to bcc Ta, α-Ga and diamond Ge."], "structure": {"cell": {"a": 10.158, "c": 5.123}, "sites": [["Ta", "4b", 0, 0.5, 0.25], ["Ta", "16k", 0.0751, 0.2222, 0], [{"Ge": 0.5, "Ga": 0.5}, "4a", 0, 0, 0.25], [{"Ge": 0.5, "Ga": 0.5}, "8h", 0.1659, 0.6659, 0]], "relaxed_in": "r²SCAN", "starting_structure": "one between the relaxed Ta5Ge3 and Ta5Ga3, both begun in the structure of Ta5Ge3, which is a calculated one from the Materials Project"}, "values": {"mixing_energy_meV_per_atom": -7.7, "interaction_parameter_eV_per_shared_site": -0.083, "formation_energy_eV_per_atom": -0.371, "density_g_per_cm3": 14.05, "volume_Å3_per_atom": 16.52, "volume_above_vegards_law_percent": -0.1, "mean_nearest_neighbour_distances_Å": {"Ta–Ge": 2.77, "Ta–Ga": 2.78, "Ge–Ge": 2.62, "Ge–Ga": 2.55, "Ga–Ga": 2.52}}, "ground_state": {"method": "r²SCAN", "program": "dft", "energy_above_hull_meV_per_atom": 31}, "notes_on_the_results": {"notes": ["Among measured and predicted phases the hull is of Ta5GaGe2 (I4/mcm) and Ta5Ga2Ge (I4/mcm), and lies 39 meV per atom below the end members in this structure, from which the mixing energy is taken.", "The mixing energy takes the end members on the cell's own k-points, and would be −7.4 meV per atom with them on their usual meshes. In our tests on small cells of metals, the k-points left errors of up to 4 meV per atom in the mixing energy.", "The structure is the supercell's average, in Ta5Ge3's symmetry, and the atoms lie up to 0.03 Å from its sites. A learned potential took the relaxation's first steps, and DFT finished it."]}, "run_times": {"this_property": ["r²SCAN single point, 5 runs (16 atoms): from 13 s (45 k-points, spin-polarised) to 53 s (360 k-points) on 4 vCPUs, summing to 2.3 min.", "r²SCAN relaxation (16 atoms, 160 k-points, 5 steps): 25 s on 4 vCPUs (Intel Xeon 6975P-C).", "r²SCAN single point with band energies (16 atoms, 160 k-points, bands at 129 k-points): 11 s on 16 vCPUs (AMD EPYC).", "r²SCAN single point with density of states (16 atoms, 81 k-points, 648-point k-mesh for the density of states): 30 s on 4 vCPUs (Intel Xeon Platinum 8488C).", "r²SCAN+SOC single point with density of states (16 atoms, 81 k-points, 648-point k-mesh for the density of states): 65 s on 4 vCPUs (Intel Xeon 6975P-C).", "The learned potential PET-MAD, first guess at the structure, which DFT may not use (16 atoms): 14 s on 4 vCPUs (AMD EPYC).", "r²SCAN single point, 5 runs (16 atoms): from 22 s (160 k-points, light settings) to 46 s (160 k-points, spin-polarised, light settings) on 4 vCPUs (Intel Xeon), summing to 3.1 min.", "r²SCAN single point, 3 runs: from 78 s (16 atoms, 480 k-points) to 6.3 min (64 atoms, 120 k-points) on 16 vCPUs (Intel Xeon), summing to 8.9 min.", "r²SCAN relaxation, 2 runs: 13 s (16 atoms, 160 k-points, 3 steps) and 8.4 min (64 atoms, 48 k-points, 5 steps) on 16 vCPUs (Intel Xeon).", "r²SCAN single point with band energies (16 atoms, 160 k-points, bands at 129 k-points): 14 s on 16 vCPUs (Intel Xeon).", "The learned potential PET-MAD, relaxations of the shaken end members, with the choice of their supercell (64 atoms): 56 s on 4 vCPUs (Intel Xeon).", "icet and the learned potential PET-MAD, search for a special quasirandom structure, and its relaxation to start DFT from (64 atoms): 35 s on 4 vCPUs (Intel Xeon).", "Together these used 5.4 vCPU-hours.", "Of these, the runs added for a random alloy's supercell (methods run: r²SCAN, a learned potential) used 5.3 vCPU-hours.", "A calculation may also rest on runs that weren't added for it.", "Its runs, timed or not, include those on its pure end members."]}}